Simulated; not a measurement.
{"formula": "Cu2TiF8", "space_group": "C2/m", "property": "refractive index and optical absorption", "method": {"name": "r²SCAN+rVV10 by independent particles, moved to HSE06's gap, without excitons, local fields, phonons or spin–orbit coupling", "program": "dft", "known_error": "We have no test on magnets, and in our tests on 54 other crystals with direct gaps over 1.2 eV, it missed the refractive index measured below the gap by 3% on average."}, "notes": ["The onsets share the error of HSE06's gap. In our tests on 44 magnetic insulators of 3d metals, HSE06 missed the measured gap, mostly an edge of absorption, by 0.7 eV on average, and was usually too wide.", "The remaining notes are on the crystal's structure and ground state.", "Without a U, the gap in r²SCAN+rVV10 of a compound with moments on an open d shell can be several times too narrow.", "r²SCAN+rVV10 can choose the wrong magnetic order, or give one to a crystal that really has none."], "caution": "Some of these results are doubtful; see the notes after them.", "values": {"refractive_index_at_long_wavelengths": 1.59, "electronic_permittivity": 2.53, "refractive_index_at_589_nm": 1.61, "refractive_index_at_589_nm_by_polarisation": {"along b": 1.54, "at 28° from c": 1.63, "at 15° from a": 1.65}, "birefringence_at_long_wavelengths": 0.101, "birefringence_at_589_nm": 0.109, "abbe_number": 51, "onset_of_direct_absorption_at_1_per_μm_eV": 4.98, "onset_above_band_gap_eV": 0.06, "onset_of_direct_absorption_at_10_per_μm_eV": 5.8, "direct_absorption_at_589_nm_per_μm": 0, "efficiency_of_an_ideal_solar_cell_0.5_μm_thick_by_direct_absorption_percent": 0.0}, "structure": {"cell": {"a": 7.922, "b": 7.085, "c": 4.765, "beta": 102.99}, "sites": [["Cu", "4i", 0.3236, 0, 0.5292], ["Ti", "2a", 0, 0, 0], ["F", "4i", 0.171, 0, 0.784], ["F", "4i", 0.4438, 0, 0.2396], ["F", "8j", 0.1289, 0.1764, 0.2533]], "relaxed_in": "r²SCAN+rVV10", "starting_structure": "a calculated one from the Alexandria database"}, "ground_state": {"method": "r²SCAN+rVV10", "program": "dft", "energy_above_hull_meV_per_atom": 85, "magnetic_order": "antiferromagnetic"}, "notes_on_the_results": {"notes": ["Every transition is moved up by 3.24 eV, which makes the least direct gap 4.98 eV, as in HSE06. The band gap in HSE06 is 4.92 eV, and without phonons nothing is absorbed between the two.", "The transition across r²SCAN+rVV10's least direct gap is forbidden or nearly so: its Kane energy 2|p|²/m is under 0.01 eV. No transition at that point up to 3.0 eV higher has a mean Kane energy of 1 eV.", "Some polarisation reaches 1 per μm at 4.98 eV, but from 5.39 to 5.62 eV none does, and only at 5.67 eV do they all. The first polarisation lies nearly perpendicular to the bc plane and the last along b, 90° apart. In between, the strongest absorption falls back to 0.00 per μm, at 5.51 eV.", "Up to 12 eV, the mean ε₂, smoothed by 0.1 eV, has 5 peaks, of which the lowest in energy and the most prominent are 0.20 at 5.2 eV, 0.68 at 5.9 eV, 2.3 at 7.6 eV and 4.1 at 9.1 eV.", "The shift exceeds the gap that it corrects, so the strength of the absorption near the edge is uncertain. Where that absorption is strong, the index is uncertain too, even at long wavelengths. In a magnet one shift for all transitions is crude, and those within an ion's own shell, which colour many such crystals, are missing. Local fields would lower the index and the absorption most for light polarised perpendicular to its layers. In our tests on four layered semiconductors, that index less the one within the layers was 0.2 to 0.6 too high, so a large birefringence may be half the real one, and a small one many times too small or of the wrong sign.", "A weaker band lies below the main absorption, and the onset at 1 per μm may be either's."]}, "run_times": {"this_property": ["HSE06 single point with band energies (22 atoms, 30 k-points, bands at 6 k-points, spin-polarised): 51 s on 16 vCPUs (AMD EPYC).", "r²SCAN+rVV10 single point with independent-particle optics (22 atoms, 162 k-points, 176 bands, k·p interpolation between the k-points, spin-polarised): 86 s on 16 vCPUs (AMD EPYC).", "r²SCAN+rVV10 single point with independent-particle optics (22 atoms, 162 k-points, 1 k-point for the optics, 41 empty bands, spin-polarised): 38 s on 16 vCPUs (AMD EPYC).", "Together these used 47 vCPU-minutes."]}}